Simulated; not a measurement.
{"pair": "B–S", "atomic_numbers": [5, 16], "series": ["Short-range repulsion between B and another atom", "Short-range repulsion between S and another atom"], "about": "The energy of two neutral atoms as they're pushed together, over that of the separate atoms in the same method. It sets how an ion scatters and slows in plasma etching, sputtering and implantation. Each value is that of the lowest electronic state found with the nuclei at rest. A real collision can be too fast to stay in that state, and can eject electrons, and in a solid the neighbours change the last few eV.", "method": "All-electron calculations in PySCF, spin-unrestricted, with scalar relativity (spin-free X2C), Gaussian nuclei, density fitting and no spin–orbit coupling. The basis is Dyall's uncontracted all-electron triple-zeta one, to which we added even-tempered diffuse functions, and d and f functions in its gaps. It has no counterpoise correction. Of the functionals, r²SCAN is the main one, and only ωB97M-V has a term for dispersion.", "search": "At each distance r²SCAN searched the spins and the numbers of filled σ, π, δ and φ orbitals, in the like double-zeta basis, with real orbitals and the symmetry C2v. It moved one electron at a time, tried the neighbouring distances' configurations and orbitals, and tried opposite spins on the two atoms. The other methods ranked up to twelve of its configurations within 2 eV of its lowest, in that basis. Its own lowest few and each of theirs were then run in the triple-zeta basis, where each method gives its lowest. They all start from r²SCAN's orbitals, so they can miss a state that it puts higher or lacks, as where Hartree–Fock would part the two spins further, or slide into another of the same symmetry. No solution's stability was tested, so one may be a saddle point, and too high. For each free atom, up to eight within 2 eV were run in every method. A d-block atom was also run from every high-spin filling of its s and d orbitals, and of their hybrids. Under about 100 eV, Hartree–Fock then made a like search of its own for the pair, and gives the lower of its two results. MP2 and CCSD(T) weren't run on that search's states.", "correlated_methods": "CCSD(T) is unrestricted MP2 in the triple-zeta basis, plus the difference between CCSD(T) and MP2 in the double-zeta one, without its highest empty orbitals. For the pair it's the lowest over the configurations that are lowest in r²SCAN, ωB97M-V or MP2. A run with an amplitude over 0.6 has broken down, and isn't counted, for the pair or for an atom. CCSD(T) also needs the same Hartree–Fock determinant in both bases. So under 100 eV it isn't given where a jump in the difference between their MP2 correlation energies suggests otherwise, as at about 0.2% of points. MP2 and CCSD(T) correlate all 21 electrons.", "formulas": "ZBL, Kr–C and Molière aren't calculations of this pair. They're the general screened Coulomb formulas that simulators of sputtering and implantation use, with the last two on Firsov's screening length, as in SDTrimSP's manual (Mutzke et al., report IPP 2019-02).", "numerical_checks": "A sample of 89 pairs was searched again, about twice as widely. Atoms with open d shells are the hardest to search, and there is one such atom in 39 of those pairs, and two in 14. Of the sample's 1845 distances, the second search was over 0.05 eV lower at 5 (at worst by 0.08 eV, for Mg–La at 2.2 Å, or 4% of its energy of 2.11 eV), and the first at 4 (at worst by 0.12 eV, for Br–Zr at 2 Å, or 7.1% of its energy of -1.67 eV). At 24 test geometries of 12 pairs, a much finer grid, exact integrals on the same density, and dropping fewer nearly dependent functions each moved r²SCAN's repulsion by at most 0.004 eV, and at most 0.7%.", "lab_check": "This sort of pair hasn't been checked against measurements, which we have only for pairs of noble gases. Pairs of noble gases missed our check against 26 curves of 14 pairs, which were fitted to the scattering of fast beams between 1954 and 1974, and mostly come from one review (Leonas, Sov. Phys. Usp. 15, 266 (1973)). At the middles of those curves, from 0.4 to 78 eV, r²SCAN's closest approach is off by a mean 5.4% (the mark was 5%, the signed mean is +3.7% and the worst 13%), CCSD(T)'s by 5.4% and the ZBL formula's by 9.7%. In its changes between pairs, of a mean 0.61 Å, r²SCAN is off by 21% (the mark was a third), with the right sign in 219 of the 222 over 0.1 Å.", "free_atoms_in_r²SCAN": {"B": {"spin": 1, "highest_filled_level_eV": -4.58}, "S": {"spin": 2, "highest_filled_level_eV": -6.39}}, "energies_eV": [{"distance_Å": 0.07, "r²SCAN": 10362.3, "LDA": 10358.1, "PBE0": 10362.8, "ωB97M-V": 10365.0, "Hartree–Fock": 10368.6, "MP2": 10364.0, "CCSD(T)": 10364.9, "ZBL": 10039.4, "Kr–C": 10468.0, "Molière": 9957.8}, {"distance_Å": 0.1, "r²SCAN": 6153.9, "LDA": 6149.2, "PBE0": 6153.9, "ωB97M-V": 6155.6, "Hartree–Fock": 6159.2, "MP2": 6154.5, "CCSD(T)": 6155.4, "ZBL": 5917.2, "Kr–C": 6207.8, "Molière": 5920.9}, {"distance_Å": 0.125, "r²SCAN": 4331.3, "LDA": 4326.2, "PBE0": 4330.9, "ωB97M-V": 4332.0, "Hartree–Fock": 4336.2, "MP2": 4331.2, "CCSD(T)": 4332.0, "ZBL": 4146.1, "Kr–C": 4369.9, "Molière": 4176.6}, {"distance_Å": 0.15, "r²SCAN": 3209.6, "LDA": 3204.2, "PBE0": 3209.2, "ωB97M-V": 3210.1, "Hartree–Fock": 3214.6, "MP2": 3209.5, "CCSD(T)": 3210.3, "ZBL": 3048.1, "Kr–C": 3230.0, "Molière": 3091.7}, {"distance_Å": 0.2, "r²SCAN": 1957.6, "LDA": 1952.1, "PBE0": 1957.6, "ωB97M-V": 1958.3, "Hartree–Fock": 1963.6, "MP2": 1958.6, "CCSD(T)": 1959.4, "ZBL": 1807.6, "Kr–C": 1942.8, "Molière": 1864.9}, {"distance_Å": 0.25, "r²SCAN": 1291.0, "LDA": 1285.7, "PBE0": 1291.2, "ωB97M-V": 1291.9, "Hartree–Fock": 1297.3, "MP2": 1292.6, "CCSD(T)": 1293.4, "ZBL": 1161.2, "Kr–C": 1271.0, "Molière": 1227.1}, {"distance_Å": 0.3, "r²SCAN": 880.8, "LDA": 876.2, "PBE0": 880.8, "ωB97M-V": 881.4, "Hartree–Fock": 886.5, "MP2": 881.8, "CCSD(T)": 882.6, "ZBL": 786.5, "Kr–C": 878.3, "Molière": 857.4}, {"distance_Å": 0.35, "r²SCAN": 614.3, "LDA": 610.3, "PBE0": 614.3, "ωB97M-V": 614.8, "Hartree–Fock": 618.9, "MP2": 614.8, "CCSD(T)": 615.5, "ZBL": 553.6, "Kr–C": 630.8, "Molière": 625.9}, {"distance_Å": 0.4, "r²SCAN": 437.8, "LDA": 434.2, "PBE0": 437.8, "ωB97M-V": 438.2, "Hartree–Fock": 441.6, "MP2": 438.0, "CCSD(T)": 438.6, "ZBL": 401.5, "Kr–C": 466.1, "Molière": 472.5}, {"distance_Å": 0.45, "r²SCAN": 319.1, "LDA": 315.8, "PBE0": 319.1, "ωB97M-V": 319.4, "Hartree–Fock": 322.6, "MP2": 319.2, "CCSD(T)": 319.8, "ZBL": 298.2, "Kr–C": 352.2, "Molière": 365.9}, {"distance_Å": 0.5, "r²SCAN": 238.0, "LDA": 235.0, "PBE0": 238.1, "ωB97M-V": 238.4, "Hartree–Fock": 241.3, "MP2": 238.2, "CCSD(T)": 238.8, "ZBL": 226.0, "Kr–C": 270.9, "Molière": 289.1}, {"distance_Å": 0.6, "r²SCAN": 141.9, "LDA": 139.2, "PBE0": 142.0, "ωB97M-V": 142.2, "Hartree–Fock": 145.0, "MP2": 142.1, "CCSD(T)": 142.6, "ZBL": 136.2, "Kr–C": 167.3, "Molière": 188.6}, {"distance_Å": 0.7, "r²SCAN": 91.13, "LDA": 88.84, "PBE0": 91.19, "ωB97M-V": 91.36, "Hartree–Fock": 93.72, "MP2": 91.28, "CCSD(T)": 91.75, "ZBL": 86.31, "Kr–C": 108.0, "Molière": 128.2}, {"distance_Å": 0.8, "r²SCAN": 58.52, "LDA": 56.69, "PBE0": 58.51, "ωB97M-V": 58.59, "Hartree–Fock": 60.83, "MP2": 58.5, "CCSD(T)": 58.95, "ZBL": 56.79, "Kr–C": 72.2, "Molière": 89.62}, {"distance_Å": 0.9, "r²SCAN": 35.3, "LDA": 33.71, "PBE0": 35.29, "ωB97M-V": 35.37, "Hartree–Fock": 37.51, "MP2": 35.23, "CCSD(T)": 35.71, "ZBL": 38.47, "Kr–C": 49.64, "Molière": 63.86}, {"distance_Å": 1.0, "r²SCAN": 19.01, "LDA": 17.62, "PBE0": 19.04, "ωB97M-V": 19.11, "Hartree–Fock": 21.14, "MP2": 18.93, "CCSD(T)": 19.44, "ZBL": 26.68, "Kr–C": 34.92, "Molière": 46.17}, {"distance_Å": 1.1, "r²SCAN": 8.214, "LDA": 7.006, "PBE0": 8.292, "ωB97M-V": 8.365, "Hartree–Fock": 10.29, "MP2": 8.177, "CCSD(T)": 8.692, "ZBL": 18.85, "Kr–C": 25.04, "Molière": 33.75}, {"distance_Å": 1.2, "r²SCAN": 1.435, "LDA": 0.366, "PBE0": 1.554, "ωB97M-V": 1.638, "Hartree–Fock": 3.476, "MP2": 1.446, "CCSD(T)": 1.955, "ZBL": 13.54, "Kr–C": 18.24, "Molière": 24.89}, {"distance_Å": 1.3, "r²SCAN": -2.603, "LDA": -3.572, "PBE0": -2.452, "ωB97M-V": -2.35, "Hartree–Fock": -0.576, "MP2": -2.546, "CCSD(T)": -2.055, "ZBL": 9.859, "Kr–C": 13.46, "Molière": 18.49}, {"distance_Å": 1.4, "r²SCAN": -4.83, "LDA": -5.733, "PBE0": -4.652, "ωB97M-V": -4.531, "Hartree–Fock": -2.791, "MP2": -4.731, "CCSD(T)": -4.265, "ZBL": 7.267, "Kr–C": 10.04, "Molière": 13.82}], "closest_approach": {"about": "The turning point of a head-on collision with that energy in the centre-of-mass frame, by interpolating each method's energies.", "values": [{"energy_eV": 1, "distance_Å": {"r²SCAN": 1.209, "LDA": 1.188, "PBE0": 1.211, "ωB97M-V": 1.213, "Hartree–Fock": 1.254, "MP2": 1.209, "CCSD(T)": 1.219, "ZBL": 2.15, "Kr–C": 2.277, "Molière": 2.368}, "formulas'_errors_in_%_of_r²SCAN's_distance": {"ZBL": 77.9, "Kr–C": 88.4, "Molière": 95.9}, "of_the_methods_but_Hartree–Fock": {"spread_in_%_of_r²SCAN's_distance": 2.6, "against_ZBL": "all stop the atoms closer together"}}, {"energy_eV": 3, "distance_Å": {"r²SCAN": 1.172, "LDA": 1.154, "PBE0": 1.174, "ωB97M-V": 1.175, "Hartree–Fock": 1.209, "MP2": 1.172, "CCSD(T)": 1.181, "ZBL": 1.712, "Kr–C": 1.843, "Molière": 1.951}, "formulas'_errors_in_%_of_r²SCAN's_distance": {"ZBL": 46.1, "Kr–C": 57.2, "Molière": 66.5}, "of_the_methods_but_Hartree–Fock": {"spread_in_%_of_r²SCAN's_distance": 2.3, "against_ZBL": "all stop the atoms closer together"}}, {"energy_eV": 10, "distance_Å": {"r²SCAN": 1.08, "LDA": 1.067, "PBE0": 1.081, "ωB97M-V": 1.081, "Hartree–Fock": 1.103, "MP2": 1.079, "CCSD(T)": 1.085, "ZBL": 1.295, "Kr–C": 1.401, "Molière": 1.513}, "formulas'_errors_in_%_of_r²SCAN's_distance": {"ZBL": 20.0, "Kr–C": 29.8, "Molière": 40.1}, "of_the_methods_but_Hartree–Fock": {"spread_in_%_of_r²SCAN's_distance": 1.7, "against_ZBL": "all stop the atoms closer together"}}, {"energy_eV": 30, "distance_Å": {"r²SCAN": 0.929, "LDA": 0.92, "PBE0": 0.929, "ωB97M-V": 0.929, "Hartree–Fock": 0.941, "MP2": 0.928, "CCSD(T)": 0.931, "ZBL": 0.967, "Kr–C": 1.045, "Molière": 1.138}, "formulas'_errors_in_%_of_r²SCAN's_distance": {"ZBL": 4.2, "Kr–C": 12.5, "Molière": 22.6}, "of_the_methods_but_Hartree–Fock": {"spread_in_%_of_r²SCAN's_distance": 1.2, "against_ZBL": "all stop the atoms closer together"}}, {"energy_eV": 100, "distance_Å": {"r²SCAN": 0.679, "LDA": 0.673, "PBE0": 0.679, "ωB97M-V": 0.679, "Hartree–Fock": 0.685, "MP2": 0.679, "CCSD(T)": 0.68, "ZBL": 0.667, "Kr–C": 0.719, "Molière": 0.769}, "formulas'_errors_in_%_of_r²SCAN's_distance": {"ZBL": -1.8, "Kr–C": 5.9, "Molière": 13.3}, "of_the_methods_but_Hartree–Fock": {"spread_in_%_of_r²SCAN's_distance": 1.0, "against_ZBL": "all stop the atoms farther apart"}}, {"energy_eV": 300, "distance_Å": {"r²SCAN": 0.4602, "LDA": 0.4584, "PBE0": 0.4602, "ωB97M-V": 0.4604, "Hartree–Fock": 0.4621, "MP2": 0.4603, "CCSD(T)": 0.4606, "ZBL": 0.449, "Kr–C": 0.4802, "Molière": 0.4919}, "formulas'_errors_in_%_of_r²SCAN's_distance": {"ZBL": -2.4, "Kr–C": 4.3, "Molière": 6.9}, "of_the_methods_but_Hartree–Fock": {"spread_in_%_of_r²SCAN's_distance": 0.5, "against_ZBL": "all stop the atoms farther apart"}}, {"energy_eV": 1000, "distance_Å": {"r²SCAN": 0.283, "LDA": 0.2824, "PBE0": 0.283, "ωB97M-V": 0.2831, "Hartree–Fock": 0.2838, "MP2": 0.2832, "CCSD(T)": 0.2833, "ZBL": 0.2685, "Kr–C": 0.2817, "Molière": 0.2777}, "formulas'_errors_in_%_of_r²SCAN's_distance": {"ZBL": -5.1, "Kr–C": -0.4, "Molière": -1.9}, "of_the_methods_but_Hartree–Fock": {"spread_in_%_of_r²SCAN's_distance": 0.3, "against_ZBL": "all stop the atoms farther apart"}}, {"energy_eV": 3000, "distance_Å": {"r²SCAN": 0.1562, "LDA": 0.156, "PBE0": 0.1561, "ωB97M-V": 0.1562, "Hartree–Fock": 0.1563, "MP2": 0.1562, "CCSD(T)": 0.1562, "ZBL": 0.1514, "Kr–C": 0.1566, "Molière": 0.1527}, "formulas'_errors_in_%_of_r²SCAN's_distance": {"ZBL": -3.1, "Kr–C": 0.3, "Molière": -2.2}, "of_the_methods_but_Hartree–Fock": {"spread_in_%_of_r²SCAN's_distance": 0.1, "against_ZBL": "all stop the atoms farther apart"}}]}, "momentum_transfer_cross_section": {"about": "The classical scattering integral of 1 − cos θ over the impact area, at that energy in the centre-of-mass frame, by our own quadrature. A calculated curve counts only where it's positive, so the pair's attraction is left out. The nuclear stopping is the energy that the moving atom loses to one at rest, integrated over the impact area, and so is that area times half its loss in a head-on collision. It's for the elements' mean masses, and leaves out electronic stopping.", "values": [{"energy_eV": 100, "area_Å²": {"r²SCAN": 1.87, "LDA": 1.84, "PBE0": 1.87, "ωB97M-V": 1.87, "Hartree–Fock": 1.91, "MP2": 1.87, "CCSD(T)": 1.88, "ZBL": 1.79, "Kr–C": 2.09, "Molière": 2.45}, "formulas'_errors_in_%_of_r²SCAN's_area": {"ZBL": -4.1, "Kr–C": 11.8, "Molière": 31.0}, "nuclear_stopping": {"B on S": {"energy_in_the_laboratory_eV": 134, "eV_Å²": {"r²SCAN": 94.3, "ZBL": 90.5}}, "S on B": {"energy_in_the_laboratory_eV": 397, "eV_Å²": {"r²SCAN": 280.0, "ZBL": 268.0}}}}, {"energy_eV": 300, "area_Å²": {"r²SCAN": 0.905, "LDA": 0.895, "PBE0": 0.906, "ωB97M-V": 0.906, "Hartree–Fock": 0.916, "MP2": 0.906, "CCSD(T)": 0.908, "ZBL": 0.856, "Kr–C": 0.988, "Molière": 1.09}, "formulas'_errors_in_%_of_r²SCAN's_area": {"ZBL": -5.4, "Kr–C": 9.2, "Molière": 20.1}, "nuclear_stopping": {"B on S": {"energy_in_the_laboratory_eV": 401, "eV_Å²": {"r²SCAN": 137.0, "ZBL": 130.0}}, "S on B": {"energy_in_the_laboratory_eV": 1190, "eV_Å²": {"r²SCAN": 406.0, "ZBL": 384.0}}}}, {"energy_eV": 1000, "area_Å²": {"r²SCAN": 0.364, "LDA": 0.362, "PBE0": 0.364, "ωB97M-V": 0.364, "Hartree–Fock": 0.366, "MP2": 0.364, "CCSD(T)": 0.364, "ZBL": 0.332, "Kr–C": 0.373, "Molière": 0.376}, "formulas'_errors_in_%_of_r²SCAN's_area": {"ZBL": -8.6, "Kr–C": 2.6, "Molière": 3.3}, "nuclear_stopping": {"B on S": {"energy_in_the_laboratory_eV": 1337, "eV_Å²": {"r²SCAN": 183.0, "ZBL": 168.0}}, "S on B": {"energy_in_the_laboratory_eV": 3966, "eV_Å²": {"r²SCAN": 544.0, "ZBL": 497.0}}}}, {"energy_eV": 3000, "area_Å²": {"r²SCAN": 0.13, "LDA": 0.129, "PBE0": 0.13, "ωB97M-V": 0.13, "Hartree–Fock": 0.13, "MP2": 0.13, "CCSD(T)": 0.13, "ZBL": 0.118, "Kr–C": 0.129, "Molière": 0.124}, "formulas'_errors_in_%_of_r²SCAN's_area": {"ZBL": -8.6, "Kr–C": -0.6, "Molière": -4.1}, "nuclear_stopping": {"B on S": {"energy_in_the_laboratory_eV": 4012, "eV_Å²": {"r²SCAN": 196.0, "ZBL": 179.0}}, "S on B": {"energy_in_the_laboratory_eV": 11897, "eV_Å²": {"r²SCAN": 581.0, "ZBL": 531.0}}}}]}, "electronic_states": {"about": "In r²SCAN. The screening is the energy as a share of the bare nuclei's repulsion. The spin is the excess of electrons with one spin over those with the other, or 2S. Where S² is well over S(S + 1), the determinant mixes several spin states, and its spin needn't be the true ground state's. Other methods' spins are given where their lowest configuration's differs. A dipole is positive if the second atom's end is. The next configuration's energy is over the lowest's, and is given only where one that was run lies within 1 eV. It has to differ in its numbers of σ, π, δ or φ electrons, or of doubly filled orbitals.", "values": [{"distance_Å": 0.07, "screening": 0.63, "electrons": "12 σ, 9 π", "spin": 3, "S²": 3.75, "highest_filled_level_eV": -2.71, "dipole_D": 3.12, "next_configuration_eV": 0.03, "starts_tried": 19}, {"distance_Å": 0.1, "screening": 0.534, "electrons": "12 σ, 9 π", "spin": 3, "S²": 3.75, "highest_filled_level_eV": -2.8, "dipole_D": 3.78, "next_configuration_eV": 0.41, "starts_tried": 19}, {"distance_Å": 0.125, "screening": 0.47, "electrons": "13 σ, 8 π", "spin": 1, "S²": 0.75, "highest_filled_level_eV": -2.66, "dipole_D": 3.83, "next_configuration_eV": 0.84, "starts_tried": 12}, {"distance_Å": 0.15, "screening": 0.418, "electrons": "13 σ, 8 π", "spin": 1, "S²": 0.75, "highest_filled_level_eV": -2.61, "dipole_D": 3.98, "starts_tried": 8}, {"distance_Å": 0.2, "screening": 0.34, "electrons": "13 σ, 8 π", "spin": 1, "S²": 0.75, "highest_filled_level_eV": -2.53, "dipole_D": 4.23, "next_configuration_eV": 0.48, "starts_tried": 8}, {"distance_Å": 0.25, "screening": 0.28, "electrons": "12 σ, 9 π", "spin": 1, "S²": 0.75, "highest_filled_level_eV": -1.18, "dipole_D": -3.16, "next_configuration_eV": 0.41, "starts_tried": 8}, {"distance_Å": 0.3, "screening": 0.229, "electrons": "12 σ, 9 π", "spin": 1, "S²": 0.75, "highest_filled_level_eV": -1.55, "dipole_D": -2.74, "starts_tried": 6}, {"distance_Å": 0.35, "screening": 0.187, "electrons": "12 σ, 9 π", "spin": 1, "S²": 0.75, "highest_filled_level_eV": -1.84, "dipole_D": -2.42, "starts_tried": 6}, {"distance_Å": 0.4, "screening": 0.152, "electrons": "12 σ, 9 π", "spin": 1, "S²": 0.75, "highest_filled_level_eV": -2.02, "dipole_D": -2.17, "starts_tried": 6}, {"distance_Å": 0.45, "screening": 0.125, "electrons": "12 σ, 9 π", "spin": 1, "S²": 0.75, "highest_filled_level_eV": -2.12, "dipole_D": -1.93, "starts_tried": 6}, {"distance_Å": 0.5, "screening": 0.103, "electrons": "12 σ, 9 π", "spin": 1, "S²": 0.75, "highest_filled_level_eV": -2.17, "dipole_D": -1.71, "starts_tried": 6}, {"distance_Å": 0.6, "screening": 0.0739, "electrons": "12 σ, 9 π", "spin": 1, "S²": 0.75, "highest_filled_level_eV": -2.2, "dipole_D": -1.36, "starts_tried": 6}, {"distance_Å": 0.7, "screening": 0.0554, "electrons": "12 σ, 9 π", "spin": 1, "S²": 0.75, "highest_filled_level_eV": -2.13, "dipole_D": -1.26, "next_configuration_eV": 0.14, "starts_tried": 6}, {"distance_Å": 0.8, "screening": 0.0406, "electrons": "13 σ, 8 π", "spin": 1, "S²": 0.75, "highest_filled_level_eV": -3.56, "dipole_D": 1.7, "starts_tried": 6}, {"distance_Å": 0.9, "screening": 0.0276, "electrons": "13 σ, 8 π", "spin": 1, "S²": 0.75, "highest_filled_level_eV": -5.0, "dipole_D": 1.23, "starts_tried": 6}, {"distance_Å": 1.0, "screening": 0.0165, "electrons": "13 σ, 8 π", "spin": 1, "S²": 0.76, "highest_filled_level_eV": -5.91, "dipole_D": 0.88, "starts_tried": 5}, {"distance_Å": 1.1, "screening": 0.00784, "electrons": "13 σ, 8 π", "spin": 1, "S²": 0.76, "highest_filled_level_eV": -6.42, "dipole_D": 0.62, "starts_tried": 5}, {"distance_Å": 1.2, "screening": 0.00149, "electrons": "13 σ, 8 π", "spin": 1, "S²": 0.76, "highest_filled_level_eV": -6.79, "dipole_D": 0.36, "starts_tried": 5}, {"distance_Å": 1.3, "screening": -0.00294, "electrons": "13 σ, 8 π", "spin": 1, "S²": 0.76, "highest_filled_level_eV": -7.11, "dipole_D": 0.07, "starts_tried": 5}, {"distance_Å": 1.4, "screening": -0.00587, "electrons": "13 σ, 8 π", "spin": 1, "S²": 0.77, "highest_filled_level_eV": -7.39, "dipole_D": -0.23, "starts_tried": 5}]}, "convergence_with_the_basis": [{"distance_Å": 0.15, "r²SCAN_eV": {"double_zeta": 3216.4, "triple_zeta": 3209.6, "quadruple_zeta": 3209.0}, "triple_over_quadruple_in_%": 0.0}, {"distance_Å": 0.45, "r²SCAN_eV": {"double_zeta": 320.4, "triple_zeta": 319.1, "quadruple_zeta": 319.0}, "triple_over_quadruple_in_%": 0.0}, {"distance_Å": 0.9, "r²SCAN_eV": {"double_zeta": 35.9, "triple_zeta": 35.3, "quadruple_zeta": 35.27}, "triple_over_quadruple_in_%": 0.1}, {"distance_Å": 1.2, "r²SCAN_eV": {"double_zeta": 1.655, "triple_zeta": 1.435, "quadruple_zeta": 1.425}, "triple_over_quadruple_in_%": 0.7}], "against_VASP": {"about": "How close VASP's PAW files can come. These are other runs than those above: r²SCAN without spin and with Fermi smearing of 0.3 eV, for the pair and its atoms, so that both codes treat spin and occupations alike. The values are free energies. VASP had its PBE-made files, a cubic box of 11 Å and the stated cutoff. Its error is against PySCF with all electrons, and includes those of its frozen cores, its overlapping spheres, its cutoff and its box, and that of PySCF's basis. The box's reached 3.5% in tests with Cs, at 3 eV. VASP's error is given as a percentage only where the all-electron repulsion is over 3 eV. A null is a run that didn't converge or finish, as VASP's may not where its spheres overlap far.", "values": [{"distance_Å": 0.5, "all_electrons_eV": 237.6, "VASP_eV": {"B and S at 400 eV": 200.6, "B_h_GW and S_h at 900 eV": 180.2}, "error_in_%": {"B and S at 400 eV": -15.6, "B_h_GW and S_h at 900 eV": -24.2}}, {"distance_Å": 0.6, "all_electrons_eV": 141.4, "VASP_eV": {"B and S at 400 eV": 136.0, "B_h_GW and S_h at 900 eV": 122.9}, "error_in_%": {"B and S at 400 eV": -3.8, "B_h_GW and S_h at 900 eV": -13.1}}, {"distance_Å": 0.7, "all_electrons_eV": 90.49, "VASP_eV": {"B and S at 400 eV": 92.06, "B_h_GW and S_h at 900 eV": 85.69}, "error_in_%": {"B and S at 400 eV": 1.7, "B_h_GW and S_h at 900 eV": -5.3}}, {"distance_Å": 0.8, "all_electrons_eV": 58.35, "VASP_eV": {"B and S at 400 eV": 59.97, "B_h_GW and S_h at 900 eV": 57.74}, "error_in_%": {"B and S at 400 eV": 2.8, "B_h_GW and S_h at 900 eV": -1.0}}, {"distance_Å": 0.9, "all_electrons_eV": 35.35, "VASP_eV": {"B and S at 400 eV": 36.3, "B_h_GW and S_h at 900 eV": 35.33}, "error_in_%": {"B and S at 400 eV": 2.7, "B_h_GW and S_h at 900 eV": 0.0}}, {"distance_Å": 1.0, "all_electrons_eV": 19.15, "VASP_eV": {"B and S at 400 eV": 19.55, "B_h_GW and S_h at 900 eV": 18.99}, "error_in_%": {"B and S at 400 eV": 2.1, "B_h_GW and S_h at 900 eV": -0.8}}, {"distance_Å": 1.1, "all_electrons_eV": 8.384, "VASP_eV": {"B and S at 400 eV": 8.448, "B_h_GW and S_h at 900 eV": 8.218}, "error_in_%": {"B and S at 400 eV": 0.8, "B_h_GW and S_h at 900 eV": -2.0}}, {"distance_Å": 1.2, "all_electrons_eV": 1.617, "VASP_eV": {"B and S at 400 eV": 1.533, "B_h_GW and S_h at 900 eV": 1.495}}, {"distance_Å": 1.3, "all_electrons_eV": -2.42, "VASP_eV": {"B and S at 400 eV": -2.521, "B_h_GW and S_h at 900 eV": -2.503}}, {"distance_Å": 1.4, "all_electrons_eV": -4.658, "VASP_eV": {"B and S at 400 eV": -4.731, "B_h_GW and S_h at 900 eV": -4.71}}, {"distance_Å": 1.5, "all_electrons_eV": -5.736, "VASP_eV": {"B and S at 400 eV": -5.782, "B_h_GW and S_h at 900 eV": -5.767}}, {"distance_Å": 1.6, "all_electrons_eV": -6.088, "VASP_eV": {"B and S at 400 eV": -6.12, "B_h_GW and S_h at 900 eV": -6.104}}]}, "run_times": ["a free atom's levels in PySCF, in r²SCAN and then Hartree–Fock, to choose its frozen core, 2 runs (1 atoms): 2 to 3 s each on 16 vCPUs (AMD EPYC).", "all-electron runs of a free atom in PySCF: a search of its configurations in r²SCAN, and then LDA, PBE0, ωB97M-V, Hartree–Fock, MP2 and CCSD(T), 2 runs (1 atoms): 6 to 21 s each on 16 vCPUs (AMD EPYC).", "all-electron runs of the pair at each distance in PySCF: a search of its configurations in r²SCAN, and then LDA, PBE0, ωB97M-V, Hartree–Fock, MP2 and CCSD(T) (2 atoms): 710 s on 16 vCPUs (AMD EPYC).", "a search of the pair's configurations, in all-electron Hartree–Fock in PySCF (2 atoms): 18 s on 16 vCPUs (Intel Xeon).", "all-electron r²SCAN single points without spin in PySCF, of the pair and its atoms (2 atoms): 21 s on 16 vCPUs (AMD EPYC)."]}